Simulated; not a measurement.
{"formula": "ScNiAs2", "space_group": "I4/mmm", "property": "Bader charges", "method": {"name": "r²SCAN, with Bader's analysis of the density", "program": "our DFT code", "known_error": "In our tests on over 100 crystals, our DFT code's and VASP's mean charges of an element differed by 0.01 e in the median, and by about 0.3 e at most, in perchlorates, where our DFT code's match a calculation with all the electrons."}, "notes": ["Sites are numbered by element in the order of the structure's list, and are given only where an element's atoms differ by 0.05 e or more.", "A Bader charge is not an oxidation state: in a salt it's usually smaller, and in an alloy it also counts how the atoms share the space.", "Our own script averages the atoms' charges, and gives any maximum of the density on a bond between two like atoms of a non-metal or metalloid to those atoms.", "Electrons between the atoms, as in an electride, count as an atom's unless the density has a maximum there.", "The remaining notes are on the crystal's structure and ground state.", "r²SCAN can give a metal moments that are too large, or that the real one lacks, and can choose the wrong order."], "caution": "The crystal's structure or ground state is in some doubt; see the notes after the results.", "values": {"mean_charges_e": {"Sc": 1.61, "Ni": -0.02, "As": -0.79}, "charges_of_unlike_sites_e": {"As1": -0.6, "As2": -0.99}, "mean_basin_volumes_Å3": {"Sc": 11.0, "Ni": 12.2, "As": 21.3}}, "structure": {"cell": {"a": 3.754, "c": 18.645}, "sites": [["Sc", "4e", 0, 0, 0.1206], ["Ni", "4d", 0, 0.5, 0.25], ["As", "4c", 0, 0.5, 0], ["As", "4e", 0, 0, 0.3295]], "relaxed_in": "r²SCAN", "starting_structure": "a calculated one from the Alexandria database"}, "ground_state": {"method": "r²SCAN", "program": "our DFT code", "energy_above_hull_meV_per_atom": 140, "magnetic_order": "antiferromagnetic", "kind_of_order_is_decided_in_this_method": false}, "notes_on_the_results": {"notes": ["The remaining notes are on the crystal's structure and ground state.", "The magnetic order is undecided, since the lowest states are too close to rank with confidence."]}, "run_times": {"this_property": ["Our DFT code, r²SCAN single point with Bader charges (16 atoms, 392 k-points, spin-polarised): 51 s on 16 vCPUs (Intel Xeon)."]}}